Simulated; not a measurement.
{"series": "On surfaces of AlF₃, SiHCl(CH₃)₂ hands one Cl to a metal atom, and leaves with one of the surface's halogen atoms", "what_changes": "the face or the site", "about": "These values are gathered from the members' own records, and the series may have further members that aren't given here. A pair of members is compared in the methods that have both. The methods disagree on it if two put it in opposite orders, each by more than any stated margin, and it's otherwise too close to tell if one is within that margin. Signs are counted likewise. A percentage is null where the mean size is within the margin. Agreement between methods doesn't show that they're right.", "quantities": [{"quantity": "the barrier from the lowest earlier minimum on the surface to the saddle, in eV", "methods_and_checks": ["A model of a step in thermal atomic layer etching. Materials and reagents are varied systematically, so this pair needn't be a known or workable etch. A star marks what is bound to the surface. Each gas is the one written molecule, though some would condense or form dimers, as those of Al and Ga do strongly. Plane-wave PAW DFT on slabs in the DFT code, with no zero-point terms. A learned potential proposed the structures, r²SCAN+rVV10 converged them, and any other method is a single point on those. This sort missed our check against the temperatures at which chlorosilanes begin to exchange Cl for F on fluoride powders, which tests only an order. Over 14 cases, the path's highest point over the free reagent in r²SCAN+rVV10 put 16 of 22 like pairs (73%) in the measured order, where the mark was 75% and chance gives 50%. No other reagent or sort of surface was tested. Si(CH₃)₄, which doesn't react, lay above SiCl₄ on 5 of the 5 fluorides that have both values, where the mark was 5 of 6. No single step's measured barrier was found. RPBE has no dispersion term, so can put a state that dispersion binds, as it does a large adsorbed molecule, far too high. The methods' agreement is therefore also counted without it. A search with twice the effort and another seed led DFT to a highest saddle or a product over 0.1 eV lower in 8 of 28 repeated cases (by up to 1.19 eV), and to another sort of outcome in 3. On bare oxides alone, it found a lower one in 4 of 7. "], "members": [{"member": "amorphous AlF₃", "note": "F* + SiHCl(CH₃)₂ → Cl* + SiHF(CH₃)₂. Si goes to a terminal F of the same Al atom. No path was converged up to one of its minima, so a higher saddle may lie there. Its own record lists a doubt. It counts from the gas bound at another site.", "r²SCAN+rVV10": 1.35, "HSE06-D3(BJ)": 1.42, "rev-vdW-DF2": 1.28, "RPBE": 1.14, "ωB97M-V": 1.35}, {"member": "α-AlF₃(01-12) at its fivefold site", "note": "F* + SiHCl(CH₃)₂ → Cl* + SiHF(CH₃)₂. Si goes to a terminal F that isn't bonded to that Al atom. In r²SCAN+rVV10 this path's own products lie 0.5 eV above the saddle. Once the gas had left, the ligand moved to another atom.", "r²SCAN+rVV10": 0.6, "HSE06-D3(BJ)": 0.64, "rev-vdW-DF2": 0.61, "RPBE": 0.77, "ωB97M-V": 0.6}, {"member": "α-AlF₃(01-12) at its sixfold site", "note": "F* + SiHCl(CH₃)₂ → Cl* + SiHF(CH₃)₂. Si goes to a terminal F of the same Al atom. DFT also followed a path whose top lies 0.59 eV lower. Its path's highest saddle is another motion's."}, {"member": "α-AlF₃(01-12) with one added AlF₃ unit", "note": "F* + SiHCl(CH₃)₂ → Cl* + SiHF(CH₃)₂. Si goes to a bridging F of the same Al atom.", "r²SCAN+rVV10": 1.34, "HSE06-D3(BJ)": 1.42, "rev-vdW-DF2": 1.23, "RPBE": 1.35, "ωB97M-V": 1.32}, {"member": "α-AlF₃(11-20)", "note": "F* + SiHCl(CH₃)₂ → Cl* + SiHF(CH₃)₂. Si goes to a terminal F of the same Al atom. In r²SCAN+rVV10 this path's own products lie 0.4 eV above the saddle.", "r²SCAN+rVV10": 0.55, "HSE06-D3(BJ)": 0.56, "rev-vdW-DF2": 0.54, "RPBE": 0.65, "ωB97M-V": 0.54}], "agreement": {"margin": 0.03, "all methods but RPBE": {"on_each_member's_sign": {"agree": 4, "disagree": 0}, "on_each_pair's_order": {"agree": 5, "disagree": 0, "too_close_to_tell": 1}}, "all methods": {"on_each_member's_sign": {"agree": 4, "disagree": 0}, "on_each_pair's_order": {"agree": 5, "disagree": 1}}, "HSE06-D3(BJ) against r²SCAN+rVV10": {"on_each_member's_sign": {"agree": 4, "disagree": 0}, "on_each_pair's_order": {"agree": 5, "disagree": 0, "too_close_to_tell": 1}, "mean_difference": 0.05, "mean_absolute_difference_as_percent_of_the_mean_size": 5.2, "mean_absolute_difference_in_changes_between_members_as_percent_of_their_mean_size": 7.6}, "rev-vdW-DF2 against r²SCAN+rVV10": {"on_each_member's_sign": {"agree": 4, "disagree": 0}, "on_each_pair's_order": {"agree": 5, "disagree": 0, "too_close_to_tell": 1}, "mean_difference": -0.045, "mean_absolute_difference_as_percent_of_the_mean_size": 5.2, "mean_absolute_difference_in_changes_between_members_as_percent_of_their_mean_size": 13.4}, "ωB97M-V against r²SCAN+rVV10": {"on_each_member's_sign": {"agree": 4, "disagree": 0}, "on_each_pair's_order": {"agree": 5, "disagree": 0, "too_close_to_tell": 1}, "mean_difference": -0.0075, "mean_absolute_difference_as_percent_of_the_mean_size": 0.8, "mean_absolute_difference_in_changes_between_members_as_percent_of_their_mean_size": 2.2}, "RPBE against r²SCAN+rVV10": {"on_each_member's_sign": {"agree": 4, "disagree": 0}, "on_each_pair's_order": {"agree": 5, "disagree": 0, "too_close_to_tell": 1}, "mean_difference": 0.0175, "mean_absolute_difference_as_percent_of_the_mean_size": 12.8, "mean_absolute_difference_in_changes_between_members_as_percent_of_their_mean_size": 39.2}}}, {"quantity": "the largest rise on the whole way from the reactants to the products, any desorption included, in eV", "methods_and_checks": ["A model of a step in thermal atomic layer etching. Materials and reagents are varied systematically, so this pair needn't be a known or workable etch. A star marks what is bound to the surface. Each gas is the one written molecule, though some would condense or form dimers, as those of Al and Ga do strongly. Plane-wave PAW DFT on slabs in the DFT code, with no zero-point terms. A learned potential proposed the structures, r²SCAN+rVV10 converged them, and any other method is a single point on those. This sort missed our check against the temperatures at which chlorosilanes begin to exchange Cl for F on fluoride powders, which tests only an order. Over 14 cases, the path's highest point over the free reagent in r²SCAN+rVV10 put 16 of 22 like pairs (73%) in the measured order, where the mark was 75% and chance gives 50%. No other reagent or sort of surface was tested. Si(CH₃)₄, which doesn't react, lay above SiCl₄ on 5 of the 5 fluorides that have both values, where the mark was 5 of 6. No single step's measured barrier was found. RPBE has no dispersion term, so can put a state that dispersion binds, as it does a large adsorbed molecule, far too high. The methods' agreement is therefore also counted without it. A search with twice the effort and another seed led DFT to a highest saddle or a product over 0.1 eV lower in 8 of 28 repeated cases (by up to 1.19 eV), and to another sort of outcome in 3. On bare oxides alone, it found a lower one in 4 of 7. "], "members": [{"member": "amorphous AlF₃", "note": "F* + SiHCl(CH₃)₂ → Cl* + SiHF(CH₃)₂. Si goes to a terminal F of the same Al atom. No path was converged up to one of its minima, so a higher saddle may lie there. In r²SCAN+rVV10 it is the leaving molecule's desorption (with any later settling of the surface), after the exchange, from the most strongly bound state that a separate search found, into which no path was calculated. Along the path alone it's 1.35 eV. Its own record lists a doubt.", "r²SCAN+rVV10": 1.51, "HSE06-D3(BJ)": 1.46, "rev-vdW-DF2": 1.31, "RPBE": 1.14, "ωB97M-V": 1.48}, {"member": "α-AlF₃(01-12) at its fivefold site", "note": "F* + SiHCl(CH₃)₂ → Cl* + SiHF(CH₃)₂. Si goes to a terminal F that isn't bonded to that Al atom. In r²SCAN+rVV10 this path's own products lie 0.5 eV above the saddle. Once the gas had left, the ligand moved to another atom. In r²SCAN+rVV10 it is the leaving molecule's desorption (with any later settling of the surface), after the exchange, from the most strongly bound state that a separate search found, into which no path was calculated. Along the path alone it's 1.07 eV.", "r²SCAN+rVV10": 1.69, "HSE06-D3(BJ)": 1.59, "rev-vdW-DF2": 1.47, "RPBE": 0.77, "ωB97M-V": 1.67}, {"member": "α-AlF₃(01-12) at its sixfold site", "note": "F* + SiHCl(CH₃)₂ → Cl* + SiHF(CH₃)₂. Si goes to a terminal F of the same Al atom. DFT also followed a path whose top lies 0.59 eV lower. Its path's highest saddle is another motion's. In r²SCAN+rVV10 it is the leaving molecule's desorption (with any later settling of the surface), after the exchange, from the most strongly bound state that a separate search found, into which no path was calculated. Along the path alone it's 1.56 eV. Its own record lists a doubt.", "r²SCAN+rVV10": 1.67, "HSE06-D3(BJ)": 1.57, "rev-vdW-DF2": 1.44, "RPBE": 0.87, "ωB97M-V": 1.65}, {"member": "α-AlF₃(01-12) with one added AlF₃ unit", "note": "F* + SiHCl(CH₃)₂ → Cl* + SiHF(CH₃)₂. Si goes to a bridging F of the same Al atom. In r²SCAN+rVV10 it is the leaving molecule's desorption (with any later settling of the surface), after the exchange, from the most strongly bound state that a separate search found, into which no path was calculated. Along the path alone it's 1.34 eV.", "r²SCAN+rVV10": 1.62, "HSE06-D3(BJ)": 1.52, "rev-vdW-DF2": 1.4, "RPBE": 1.35, "ωB97M-V": 1.6}, {"member": "α-AlF₃(11-20)", "note": "F* + SiHCl(CH₃)₂ → Cl* + SiHF(CH₃)₂. Si goes to a terminal F of the same Al atom. In r²SCAN+rVV10 this path's own products lie 0.4 eV above the saddle. In r²SCAN+rVV10 it is the leaving molecule's desorption (with any later settling of the surface), after the exchange, from the most strongly bound state that a separate search found, into which no path was calculated. Along the path alone it's 1.02 eV.", "r²SCAN+rVV10": 1.45, "HSE06-D3(BJ)": 1.36, "rev-vdW-DF2": 1.24, "RPBE": 0.65, "ωB97M-V": 1.42}], "agreement": {"margin": 0.03, "all methods but RPBE": {"on_each_member's_sign": {"agree": 5, "disagree": 0}, "on_each_pair's_order": {"agree": 9, "disagree": 0, "too_close_to_tell": 1}}, "all methods": {"on_each_member's_sign": {"agree": 5, "disagree": 0}, "on_each_pair's_order": {"agree": 5, "disagree": 4, "too_close_to_tell": 1}}, "HSE06-D3(BJ) against r²SCAN+rVV10": {"on_each_member's_sign": {"agree": 5, "disagree": 0}, "on_each_pair's_order": {"agree": 9, "disagree": 0, "too_close_to_tell": 1}, "mean_difference": -0.088, "mean_absolute_difference_as_percent_of_the_mean_size": 5.5, "mean_absolute_difference_in_changes_between_members_as_percent_of_their_mean_size": 17.2}, "rev-vdW-DF2 against r²SCAN+rVV10": {"on_each_member's_sign": {"agree": 5, "disagree": 0}, "on_each_pair's_order": {"agree": 9, "disagree": 0, "too_close_to_tell": 1}, "mean_difference": -0.216, "mean_absolute_difference_as_percent_of_the_mean_size": 13.6, "mean_absolute_difference_in_changes_between_members_as_percent_of_their_mean_size": 10.9}, "ωB97M-V against r²SCAN+rVV10": {"on_each_member's_sign": {"agree": 5, "disagree": 0}, "on_each_pair's_order": {"agree": 9, "disagree": 0, "too_close_to_tell": 1}, "mean_difference": -0.024, "mean_absolute_difference_as_percent_of_the_mean_size": 1.5, "mean_absolute_difference_in_changes_between_members_as_percent_of_their_mean_size": 4.7}, "RPBE against r²SCAN+rVV10": {"on_each_member's_sign": {"agree": 5, "disagree": 0}, "on_each_pair's_order": {"agree": 5, "disagree": 4, "too_close_to_tell": 1}, "mean_difference": -0.632, "mean_absolute_difference_as_percent_of_the_mean_size": 39.8, "mean_absolute_difference_in_changes_between_members_as_percent_of_their_mean_size": 270.3}}}, {"quantity": "the saddle's energy from the gas, in eV", "methods_and_checks": ["A model of a step in thermal atomic layer etching. Materials and reagents are varied systematically, so this pair needn't be a known or workable etch. A star marks what is bound to the surface. Each gas is the one written molecule, though some would condense or form dimers, as those of Al and Ga do strongly. Plane-wave PAW DFT on slabs in the DFT code, with no zero-point terms. A learned potential proposed the structures, r²SCAN+rVV10 converged them, and any other method is a single point on those. This sort missed our check against the temperatures at which chlorosilanes begin to exchange Cl for F on fluoride powders, which tests only an order. Over 14 cases, the path's highest point over the free reagent in r²SCAN+rVV10 put 16 of 22 like pairs (73%) in the measured order, where the mark was 75% and chance gives 50%. No other reagent or sort of surface was tested. Si(CH₃)₄, which doesn't react, lay above SiCl₄ on 5 of the 5 fluorides that have both values, where the mark was 5 of 6. No single step's measured barrier was found. RPBE has no dispersion term, so can put a state that dispersion binds, as it does a large adsorbed molecule, far too high. The methods' agreement is therefore also counted without it. A search with twice the effort and another seed led DFT to a highest saddle or a product over 0.1 eV lower in 8 of 28 repeated cases (by up to 1.19 eV), and to another sort of outcome in 3. On bare oxides alone, it found a lower one in 4 of 7. "], "members": [{"member": "amorphous AlF₃", "note": "F* + SiHCl(CH₃)₂ → Cl* + SiHF(CH₃)₂. Si goes to a terminal F of the same Al atom. No path was converged up to one of its minima, so a higher saddle may lie there. Its own record lists a doubt.", "r²SCAN+rVV10": 0.19, "HSE06-D3(BJ)": 0.27, "rev-vdW-DF2": 0.27, "RPBE": 0.94, "ωB97M-V": 0.2}, {"member": "α-AlF₃(01-12) at its fivefold site", "note": "F* + SiHCl(CH₃)₂ → Cl* + SiHF(CH₃)₂. Si goes to a terminal F that isn't bonded to that Al atom. In r²SCAN+rVV10 this path's own products lie 0.5 eV above the saddle. Once the gas had left, the ligand moved to another atom.", "r²SCAN+rVV10": -0.51, "HSE06-D3(BJ)": -0.41, "rev-vdW-DF2": -0.32, "RPBE": 0.72, "ωB97M-V": -0.5}, {"member": "α-AlF₃(01-12) at its sixfold site", "note": "F* + SiHCl(CH₃)₂ → Cl* + SiHF(CH₃)₂. Si goes to a terminal F of the same Al atom. DFT also followed a path whose top lies 0.59 eV lower. Its path's highest saddle is another motion's."}, {"member": "α-AlF₃(01-12) with one added AlF₃ unit", "note": "F* + SiHCl(CH₃)₂ → Cl* + SiHF(CH₃)₂. Si goes to a bridging F of the same Al atom.", "r²SCAN+rVV10": 0.24, "HSE06-D3(BJ)": 0.36, "rev-vdW-DF2": 0.28, "RPBE": 1.27, "ωB97M-V": 0.27}, {"member": "α-AlF₃(11-20)", "note": "F* + SiHCl(CH₃)₂ → Cl* + SiHF(CH₃)₂. Si goes to a terminal F of the same Al atom. In r²SCAN+rVV10 this path's own products lie 0.4 eV above the saddle.", "r²SCAN+rVV10": -0.51, "HSE06-D3(BJ)": -0.45, "rev-vdW-DF2": -0.35, "RPBE": 0.5, "ωB97M-V": -0.49}], "agreement": {"margin": 0.03, "all methods but RPBE": {"on_each_member's_sign": {"agree": 4, "disagree": 0}, "on_each_pair's_order": {"agree": 4, "disagree": 0, "too_close_to_tell": 2}}, "all methods": {"on_each_member's_sign": {"agree": 2, "disagree": 2}, "on_each_pair's_order": {"agree": 4, "disagree": 0, "too_close_to_tell": 2}}, "HSE06-D3(BJ) against r²SCAN+rVV10": {"on_each_member's_sign": {"agree": 4, "disagree": 0}, "on_each_pair's_order": {"agree": 5, "disagree": 0, "too_close_to_tell": 1}, "mean_difference": 0.09, "mean_absolute_difference_as_percent_of_the_mean_size": 24.8, "mean_absolute_difference_in_changes_between_members_as_percent_of_their_mean_size": 6.8}, "rev-vdW-DF2 against r²SCAN+rVV10": {"on_each_member's_sign": {"agree": 4, "disagree": 0}, "on_each_pair's_order": {"agree": 4, "disagree": 0, "too_close_to_tell": 2}, "mean_difference": 0.118, "mean_absolute_difference_as_percent_of_the_mean_size": 32.4, "mean_absolute_difference_in_changes_between_members_as_percent_of_their_mean_size": 18.0}, "ωB97M-V against r²SCAN+rVV10": {"on_each_member's_sign": {"agree": 4, "disagree": 0}, "on_each_pair's_order": {"agree": 5, "disagree": 0, "too_close_to_tell": 1}, "mean_difference": 0.0175, "mean_absolute_difference_as_percent_of_the_mean_size": 4.8, "mean_absolute_difference_in_changes_between_members_as_percent_of_their_mean_size": 2.4}, "RPBE against r²SCAN+rVV10": {"on_each_member's_sign": {"agree": 2, "disagree": 2}, "on_each_pair's_order": {"agree": 5, "disagree": 0, "too_close_to_tell": 1}, "mean_difference": 1.0, "mean_absolute_difference_as_percent_of_the_mean_size": 277.2, "mean_absolute_difference_in_changes_between_members_as_percent_of_their_mean_size": 49.5}}}, {"quantity": "the adsorption energy, in eV", "methods_and_checks": ["A model of a step in thermal atomic layer etching. Materials and reagents are varied systematically, so this pair needn't be a known or workable etch. A star marks what is bound to the surface. Each gas is the one written molecule, though some would condense or form dimers, as those of Al and Ga do strongly. Plane-wave PAW DFT on slabs in the DFT code, with no zero-point terms. A learned potential proposed the structures, r²SCAN+rVV10 converged them, and any other method is a single point on those. This sort missed our check against the temperatures at which chlorosilanes begin to exchange Cl for F on fluoride powders, which tests only an order. Over 14 cases, the path's highest point over the free reagent in r²SCAN+rVV10 put 16 of 22 like pairs (73%) in the measured order, where the mark was 75% and chance gives 50%. No other reagent or sort of surface was tested. Si(CH₃)₄, which doesn't react, lay above SiCl₄ on 5 of the 5 fluorides that have both values, where the mark was 5 of 6. No single step's measured barrier was found. RPBE has no dispersion term, so can put a state that dispersion binds, as it does a large adsorbed molecule, far too high. The methods' agreement is therefore also counted without it. A search with twice the effort and another seed led DFT to a highest saddle or a product over 0.1 eV lower in 8 of 28 repeated cases (by up to 1.19 eV), and to another sort of outcome in 3. On bare oxides alone, it found a lower one in 4 of 7. "], "members": [{"member": "amorphous AlF₃", "note": "F* + SiHCl(CH₃)₂ → Cl* + SiHF(CH₃)₂. Its own record lists a doubt.", "r²SCAN+rVV10": -1.16, "HSE06-D3(BJ)": -1.15, "rev-vdW-DF2": -1.01, "RPBE": -0.21, "ωB97M-V": -1.15}, {"member": "α-AlF₃(01-12) at its fivefold site", "note": "F* + SiHCl(CH₃)₂ → Cl* + SiHF(CH₃)₂. Once the gas had left, the ligand moved to another atom.", "r²SCAN+rVV10": -1.11, "HSE06-D3(BJ)": -1.04, "rev-vdW-DF2": -0.93, "RPBE": -0.05, "ωB97M-V": -1.1}, {"member": "α-AlF₃(01-12) at its sixfold site", "note": "F* + SiHCl(CH₃)₂ → Cl* + SiHF(CH₃)₂. Its own record lists a doubt.", "r²SCAN+rVV10": -1.11, "HSE06-D3(BJ)": -1.04, "rev-vdW-DF2": -0.93, "RPBE": -0.05, "ωB97M-V": -1.1}, {"member": "α-AlF₃(01-12) with one added AlF₃ unit", "note": "F* + SiHCl(CH₃)₂ → Cl* + SiHF(CH₃)₂.", "r²SCAN+rVV10": -1.1, "HSE06-D3(BJ)": -1.07, "rev-vdW-DF2": -0.94, "RPBE": -0.08, "ωB97M-V": -1.05}, {"member": "α-AlF₃(11-20)", "note": "F* + SiHCl(CH₃)₂ → Cl* + SiHF(CH₃)₂.", "r²SCAN+rVV10": -1.05, "HSE06-D3(BJ)": -1.02, "rev-vdW-DF2": -0.89, "RPBE": -0.14, "ωB97M-V": -1.03}], "agreement": {"margin": 0.03, "all methods but RPBE": {"on_each_member's_sign": {"agree": 5, "disagree": 0}, "on_each_pair's_order": {"agree": 4, "disagree": 0, "too_close_to_tell": 6}}, "all methods": {"on_each_member's_sign": {"agree": 5, "disagree": 0}, "on_each_pair's_order": {"agree": 4, "disagree": 3, "too_close_to_tell": 3}}, "HSE06-D3(BJ) against r²SCAN+rVV10": {"on_each_member's_sign": {"agree": 5, "disagree": 0}, "on_each_pair's_order": {"agree": 5, "disagree": 0, "too_close_to_tell": 5}, "mean_difference": 0.042, "mean_absolute_difference_as_percent_of_the_mean_size": 3.8, "mean_absolute_difference_in_changes_between_members_as_percent_of_their_mean_size": 69.6}, "rev-vdW-DF2 against r²SCAN+rVV10": {"on_each_member's_sign": {"agree": 5, "disagree": 0}, "on_each_pair's_order": {"agree": 7, "disagree": 0, "too_close_to_tell": 3}, "mean_difference": 0.166, "mean_absolute_difference_as_percent_of_the_mean_size": 15.0, "mean_absolute_difference_in_changes_between_members_as_percent_of_their_mean_size": 34.8}, "ωB97M-V against r²SCAN+rVV10": {"on_each_member's_sign": {"agree": 5, "disagree": 0}, "on_each_pair's_order": {"agree": 6, "disagree": 0, "too_close_to_tell": 4}, "mean_difference": 0.02, "mean_absolute_difference_as_percent_of_the_mean_size": 1.8, "mean_absolute_difference_in_changes_between_members_as_percent_of_their_mean_size": 39.1}, "RPBE against r²SCAN+rVV10": {"on_each_member's_sign": {"agree": 5, "disagree": 0}, "on_each_pair's_order": {"agree": 4, "disagree": 3, "too_close_to_tell": 3}, "mean_difference": 1.0, "mean_absolute_difference_as_percent_of_the_mean_size": 90.4, "mean_absolute_difference_in_changes_between_members_as_percent_of_their_mean_size": 178.3}}}, {"quantity": "the reaction energy, in eV", "methods_and_checks": ["A model of a step in thermal atomic layer etching. Materials and reagents are varied systematically, so this pair needn't be a known or workable etch. A star marks what is bound to the surface. Each gas is the one written molecule, though some would condense or form dimers, as those of Al and Ga do strongly. Plane-wave PAW DFT on slabs in the DFT code, with no zero-point terms. A learned potential proposed the structures, r²SCAN+rVV10 converged them, and any other method is a single point on those. This sort missed our check against the temperatures at which chlorosilanes begin to exchange Cl for F on fluoride powders, which tests only an order. Over 14 cases, the path's highest point over the free reagent in r²SCAN+rVV10 put 16 of 22 like pairs (73%) in the measured order, where the mark was 75% and chance gives 50%. No other reagent or sort of surface was tested. Si(CH₃)₄, which doesn't react, lay above SiCl₄ on 5 of the 5 fluorides that have both values, where the mark was 5 of 6. No single step's measured barrier was found. RPBE has no dispersion term, so can put a state that dispersion binds, as it does a large adsorbed molecule, far too high. The methods' agreement is therefore also counted without it. A search with twice the effort and another seed led DFT to a highest saddle or a product over 0.1 eV lower in 8 of 28 repeated cases (by up to 1.19 eV), and to another sort of outcome in 3. On bare oxides alone, it found a lower one in 4 of 7. "], "members": [{"member": "amorphous AlF₃", "note": "F* + SiHCl(CH₃)₂ → Cl* + SiHF(CH₃)₂. Its own record lists a doubt.", "r²SCAN+rVV10": -0.07, "HSE06-D3(BJ)": -0.07, "rev-vdW-DF2": -0.04, "RPBE": -0.01, "ωB97M-V": -0.08}, {"member": "α-AlF₃(01-12) at its fivefold site", "note": "F* + SiHCl(CH₃)₂ → Cl* + SiHF(CH₃)₂. Once the gas had left, the ligand moved to another atom. A first search with the ligand held on the reacting atom put it 0.6 eV higher in r²SCAN+rVV10.", "r²SCAN+rVV10": -0.04, "HSE06-D3(BJ)": -0.05, "rev-vdW-DF2": -0.01, "RPBE": 0.09, "ωB97M-V": -0.07}, {"member": "α-AlF₃(01-12) at its sixfold site", "note": "F* + SiHCl(CH₃)₂ → Cl* + SiHF(CH₃)₂. Its own record lists a doubt.", "r²SCAN+rVV10": -0.04, "HSE06-D3(BJ)": -0.05, "rev-vdW-DF2": -0.02, "RPBE": 0.09, "ωB97M-V": -0.07}, {"member": "α-AlF₃(01-12) with one added AlF₃ unit", "note": "F* + SiHCl(CH₃)₂ → Cl* + SiHF(CH₃)₂. The surface after is in the lowest form that was found with the ligand on that atom, and not the path's own.", "r²SCAN+rVV10": -0.08, "rev-vdW-DF2": -0.05, "RPBE": -0.03, "HSE06-D3(BJ)": -0.07, "ωB97M-V": -0.09}, {"member": "α-AlF₃(11-20)", "note": "F* + SiHCl(CH₃)₂ → Cl* + SiHF(CH₃)₂.", "r²SCAN+rVV10": -0.12, "HSE06-D3(BJ)": -0.12, "rev-vdW-DF2": -0.08, "RPBE": 0.04, "ωB97M-V": -0.14}], "agreement": {"margin": 0.03, "all methods but RPBE": {"on_each_member's_sign": {"agree": 3, "disagree": 0, "too_close_to_tell": 2}, "on_each_pair's_order": {"agree": 3, "disagree": 0, "too_close_to_tell": 7}}, "all methods": {"on_each_member's_sign": {"agree": 0, "disagree": 3, "too_close_to_tell": 2}, "on_each_pair's_order": {"agree": 2, "disagree": 2, "too_close_to_tell": 6}}, "HSE06-D3(BJ) against r²SCAN+rVV10": {"on_each_member's_sign": {"agree": 5, "disagree": 0}, "on_each_pair's_order": {"agree": 4, "disagree": 0, "too_close_to_tell": 6}, "mean_difference": -0.002, "mean_absolute_difference_as_percent_of_the_mean_size": 8.6, "mean_absolute_difference_in_changes_between_members_as_percent_of_their_mean_size": 25.0}, "rev-vdW-DF2 against r²SCAN+rVV10": {"on_each_member's_sign": {"agree": 3, "disagree": 0, "too_close_to_tell": 2}, "on_each_pair's_order": {"agree": 4, "disagree": 0, "too_close_to_tell": 6}, "mean_difference": 0.03, "mean_absolute_difference_as_percent_of_the_mean_size": 42.9, "mean_absolute_difference_in_changes_between_members_as_percent_of_their_mean_size": 20.0}, "ωB97M-V against r²SCAN+rVV10": {"on_each_member's_sign": {"agree": 5, "disagree": 0}, "on_each_pair's_order": {"agree": 4, "disagree": 0, "too_close_to_tell": 6}, "mean_difference": -0.02, "mean_absolute_difference_as_percent_of_the_mean_size": 28.6, "mean_absolute_difference_in_changes_between_members_as_percent_of_their_mean_size": 30.0}, "RPBE against r²SCAN+rVV10": {"on_each_member's_sign": {"agree": 0, "disagree": 3, "too_close_to_tell": 2}, "on_each_pair's_order": {"agree": 4, "disagree": 2, "too_close_to_tell": 4}, "mean_difference": 0.106, "mean_absolute_difference_as_percent_of_the_mean_size": 151.4, "mean_absolute_difference_in_changes_between_members_as_percent_of_their_mean_size": 145.0}}}]}